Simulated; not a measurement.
{"formula": "SrNbO2N", "space_group": "Ima2", "property": "elastic stiffness", "method": {"name": "r²SCAN, from the stresses under small strains with the atoms relaxed, at 0 K", "program": "dft", "known_error": "In our tests of r²SCAN on semiconductors and insulators without moments, the bulk modulus was typically 6% from the measured one (167 crystals), and the shear modulus 4%, mostly too high (57)."}, "notes": ["The remaining notes are on the crystal's structure and ground state.", "The gap in r²SCAN is typically 20 to 30% too narrow, by our tests."], "caution": "Some of these results are doubtful; see the notes after them.", "values": {"bulk_modulus_GPa": null, "shear_modulus_GPa": null, "young_modulus_GPa": null, "poisson_ratio": null, "elastically_stable": null, "elastic_constants_GPa": null, "density_g_per_cm3": 5.59}, "structure": {"cell": {"a": 7.995, "b": 5.768, "c": 5.832}, "sites": [["Sr", "4a", 0, 0, 0], ["Nb", "4b", 0.25, 0.0134, 0.5003], ["O", "4a", 0, 0, 0.4517], ["O", "4b", 0.25, 0.7204, 0.6688], ["N", "4b", 0.25, 0.2218, 0.7397]], "relaxed_in": "r²SCAN", "starting_structure": "a calculated one from the Open Quantum Materials Database"}, "ground_state": {"method": "r²SCAN", "program": "dft", "energy_above_hull_meV_per_atom": 0, "magnetic_order": "none"}, "notes_on_the_results": {"notes": ["A strain of about 1% moves atoms by up to 0.24 Å, too far for the stresses to be taken as linear in it, so there are no reliable elastic constants. The crystal is very soft along that motion, or unstable. Atoms of the site O1, counting that element's sites in the structure's order, move furthest, one of them roughly along b, under the strain ε₂ = +1%, ε₅ = −1.5% (x along a and y in the plane of a and b).", "A linear fit to the stresses all the same gives, in GPa, C₁₁ = 329, C₁₂ = 113, C₁₃ = 105, C₂₂ = 274, C₂₃ = 47.7, C₃₃ = 194, C₄₄ = 48.4, C₅₅ = 72.5, C₆₆ = 103 (atoms relaxed under strains of about 1%, x along a and y in the plane of a and b). Hill's mean of those gives a bulk modulus of 141 GPa and a shear modulus of 76.7 GPa. These numbers may be far off, and don't count as results."]}, "run_times": {"this_property": ["r²SCAN relaxation in a fixed cell for the elastic constants, 6 runs (10 atoms, 5×5×5 k-mesh): from 13 s (6 steps) to 18 s (8 steps) on 16 vCPUs (AMD EPYC), summing to 91 s."]}}